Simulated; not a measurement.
{"material": "amorphous SiO₂/largely crystalline HfO₂ with an oxide layer of 50% Ba and 50% Li", "family": "dipole layers between amorphous silica and largely crystalline hafnia", "design": {"dopant": "Li", "codopant": "Ba", "share": 50}, "added_cations_1e14_per_cm2": {"Ba": 3.63, "Li": 3.63}, "method": "Learned potentials made this structure. NEP89 quenched the two films, and PET-MAD relaxed them, and then, with every mass set to 25 u, melted the middle of the stack at 5000 K, held it at 3200 K for 4.5 ps, cooled it to 1400 K in 9 ps and then to 100 K, and relaxed it. r²SCAN at 500 eV (PAW, Γ point, dipole correction) then relaxed it for up to 12 steps, towards 0.12 eV/Å. Atoms tagged 0 stayed where the potentials put them, and those tagged 2 moved as one body. The undoped stacks' and crystalline oxides' values were calculated beforehand in the DFT code, with the same PAW files. A threshold shift is the vacuum step of a blank, which is the same stack with a layer of HfO₂, less this stack's.", "check_against_measurements": "This method missed its check: for six elements, differences between mean shifts were 0.32 V off, where 0.25 was allowed and predicting no change gives 0.44. That supports a large change's direction, and not its size. The other quantities are unchecked. No measured shift was compared for Ba. No measured shift was compared for Li.", "limits": "There is no silicon channel, gate metal or fixed charge, and the layer was put at the interface by hand. The potentials have no explicit long-range electrostatics. PET-MAD's energies favour large dipoles more than r²SCAN's do, so it probably exaggerates differences between layers. The slab's free faces can set its gap. The melt's height is fixed by an assumed volume for each oxide, which the added thickness mostly repeats.", "note": "This is one small glass. Its step scatters from glass to glass by 0.6 to 1.2 V, depending on the layer, so only the mean of many is a prediction. A state's shares are as the DFT code divides it among the atoms, and another division would give other shares.", "zero_of_the_shifts": "The blank only adds HfO₂ to HfO₂, which should shift nothing, yet its vacuum step lies 0.26 ± 0.05 V from that of the stack with no layer, for an unknown cause. So the zero of these shifts is unsure by about that much, and those from the blank were mostly more negative than the measured ones.", "threshold_shift_of_all_cells_V": {"mean": -1.158, "standard_error": 0.077, "cells": 126, "mean_from_the_stack_with_no_layer": -0.893}, "r2SCAN": {"vacuum_step_hafnia_less_silica_eV": 0.345, "slab_gap_eV": 3.725, "highest_filled_state_shares": {"Si": 0.0, "O": 0.92, "Hf": 0.04, "Ba": 0.0, "Li": 0.03}, "lowest_empty_state_shares": {"Si": 0.22, "O": 0.69, "Hf": 0.03, "Ba": 0.04, "Li": 0.02}, "threshold_shift_V": -1.885, "largest_force_left_eV_per_angstrom": 0.035, "dopants": {"Ba": {"effective_coordination_number": 5.82, "oxygen_bond_angstrom": 2.689, "share_of_its_oxygens_on_Si": 0.65, "share_of_its_oxygens_on_Hf": 0.75}, "Li": {"effective_coordination_number": 3.9, "oxygen_bond_angstrom": 1.984, "share_of_its_oxygens_on_Si": 0.25, "share_of_its_oxygens_on_Hf": 0.88}}, "Si_O_Si_bridges": 40, "oxygens_on_one_Si": 16, "O_O_bonds": 0}, "structure_from_the_learned_potentials": {"cell_angstrom": [10.5, 10.5, 29.0], "elements": "Si O Si O O O O Si Si Si O Si Si O O O O O Si O O O Si Si O O Si O O Si Si O Si O O O O O Si O O Si O O O O O Si Si O O O O Si Si O O O O O O Si Si O O O O Si O Si O O O Hf Hf O Hf Hf O Hf Hf O O O O O O O O O Hf Hf Hf O O O O O O O Hf Hf Hf Hf O O O O Hf O O O Hf O O Hf O O O O O Hf O O O O O Hf O O O O Hf O Hf Hf Hf Hf O O O O O Hf Ba Li O Li O O O O Ba Ba O Li Ba Li", "tags": "11111001000011011001110101010110000100111000010100101100000111001011101122211121121121111122211112121112121211111212221211212212111211111211122111111111111111", "positions_angstrom": [[6.912, 6.416, 10.021], [0.56, 0.129, 12.459], [1.107, 3.768, 10.832], [4.831, 2.784, 16.351], [7.268, 0.272, 10.005], [4.228, 0.771, 6.132], [3.615, 0.023, 8.487], [9.897, 6.272, 10.246], [8.544, 1.323, 6.248], [1.654, 8.799, 6.753], [7.317, 7.693, 6.23], [6.32, 3.353, 6.285], [8.455, 2.974, 14.062], [6.743, 3.348, 10.297], [10.498, 6.438, 8.674], [9.168, 1.504, 14.048], [0.186, 5.058, 10.998], [3.289, 8.769, 6.584], [4.272, 9.977, 7.102], [6.755, 7.681, 11.04], [7.106, 1.381, 16.846], [3.555, 8.427, 15.88], [1.027, 1.058, 5.964], [5.599, 2.827, 9.286], [3.034, 5.487, 8.15], [5.017, 1.444, 10.0], [7.544, 6.204, 6.872], [8.928, 7.539, 17.803], [8.376, 9.32, 8.113], [6.019, 0.57, 10.964], [6.526, 3.258, 11.948], [3.107, 3.1, 7.259], [0.102, 6.146, 7.094], [7.594, 2.522, 5.7], [7.888, 10.376, 5.833], [0.14, 2.471, 11.158], [9.104, 5.886, 6.565], [1.35, 9.315, 8.294], [6.431, 2.809, 16.348], [9.812, 0.207, 10.016], [10.117, 7.581, 11.094], [2.081, 4.222, 7.794], [1.308, 1.248, 7.569], [0.946, 4.78, 6.786], [2.177, 1.953, 5.186], [2.355, 3.596, 11.88], [8.712, 1.345, 7.893], [5.66, 8.192, 12.148], [7.343, 9.203, 6.833], [6.665, 4.953, 6.292], [6.307, 1.603, 12.19], [1.139, 9.95, 5.706], [5.359, 9.765, 11.649], [3.91, 5.331, 9.531], [8.544, 0.18, 9.017], [5.803, 9.532, 7.224], [6.145, 2.661, 7.763], [0.892, 7.412, 6.444], [7.179, 6.339, 8.451], [7.954, 3.57, 12.593], [1.51, 3.641, 9.229], [0.354, 0.885, 11.065], [2.012, 0.276, 8.681], [4.918, 3.121, 5.448], [2.944, 5.803, 10.694], [10.025, 1.533, 5.604], [1.826, 0.69, 10.232], [4.149, 9.425, 17.04], [4.265, 3.713, 9.514], [3.613, 2.255, 5.959], [5.368, 5.912, 9.907], [8.325, 5.765, 10.491], [2.094, 9.681, 21.965], [9.1, 8.01, 23.096], [0.361, 5.573, 21.487], [0.753, 6.028, 19.482], [9.114, 2.694, 20.896], [7.755, 5.892, 17.513], [9.109, 4.584, 21.993], [5.565, 7.322, 15.533], [5.633, 7.635, 19.267], [7.35, 6.765, 23.224], [2.196, 6.693, 17.385], [7.369, 1.14, 20.712], [5.598, 1.617, 22.67], [3.904, 6.356, 19.611], [7.042, 9.148, 19.366], [4.31, 7.343, 12.143], [5.563, 6.617, 17.493], [3.845, 3.603, 20.371], [3.841, 0.282, 22.503], [7.342, 0.281, 22.514], [5.597, 8.018, 23.089], [8.823, 9.145, 14.504], [2.791, 3.953, 17.804], [7.081, 3.989, 17.192], [2.011, 1.591, 18.92], [3.852, 9.204, 23.806], [8.94, 2.108, 18.89], [9.1, 1.614, 22.686], [0.2, 1.185, 18.078], [3.806, 2.216, 18.032], [7.378, 0.67, 18.717], [3.861, 5.576, 21.486], [7.164, 6.246, 19.517], [2.099, 1.618, 22.668], [7.338, 6.466, 15.591], [2.089, 7.111, 21.289], [10.401, 10.132, 14.477], [3.724, 1.076, 20.708], [1.056, 8.42, 14.436], [9.167, 10.236, 18.399], [2.086, 2.619, 20.899], [5.611, 4.59, 21.983], [1.013, 5.375, 15.699], [0.34, 0.28, 22.513], [5.591, 7.11, 21.283], [3.85, 6.763, 23.226], [9.416, 4.074, 14.652], [0.346, 9.2, 23.814], [5.592, 1.917, 18.974], [2.198, 6.938, 15.235], [7.34, 9.202, 23.814], [0.436, 0.41, 16.221], [2.11, 4.588, 21.984], [0.351, 6.759, 23.232], [7.346, 3.662, 20.533], [7.365, 5.574, 21.485], [0.363, 3.634, 20.427], [1.944, 6.128, 13.314], [0.341, 2.926, 17.159], [5.599, 9.682, 21.954], [3.628, 5.448, 12.62], [0.764, 8.932, 19.36], [0.925, 4.876, 17.658], [9.214, 8.494, 19.375], [5.605, 2.678, 20.915], [2.096, 8.013, 23.094], [3.654, 0.436, 17.036], [9.442, 4.986, 17.818], [0.326, 1.08, 20.68], [9.103, 7.106, 21.288], [9.094, 9.677, 21.968], [2.135, 7.491, 19.202], [1.169, 2.998, 14.722], [2.12, 10.405, 19.99], [5.732, 9.184, 16.632], [8.917, 3.32, 17.434], [5.252, 4.126, 12.39], [6.97, 2.838, 14.787], [4.134, 6.112, 14.687], [3.892, 8.792, 18.577], [6.818, 0.092, 14.589], [9.281, 6.58, 13.819], [6.169, 8.195, 13.673], [3.935, 5.47, 17.85], [1.855, 8.327, 11.662], [3.377, 2.411, 10.745]]}, "structure_after_r2SCAN": {"cell_angstrom": [10.5, 10.5, 29.0], "elements": "Si O Si O O O O Si Si Si O Si Si O O O O O Si O O O Si Si O O Si O O Si Si O Si O O O O O Si O O Si O O O O O Si Si O O O O Si Si O O O O O O Si Si O O O O Si O Si O O O Hf Hf O Hf Hf O Hf Hf O O O O O O O O O Hf Hf Hf O O O O O O O Hf Hf Hf Hf O O O O Hf O O O Hf O O Hf O O O O O Hf O O O O O Hf O O O O Hf O Hf Hf Hf Hf O O O O O Hf Ba Li O Li O O O O Ba Ba O Li Ba Li", "tags": "11111001000011011001110101010110000100111000010100101100000111001011101122211121121121111122211112121112121211111212221211212212111211111211122111111111111111", "positions_angstrom": [[6.923, 6.446, 10.013], [0.64, 0.152, 12.399], [1.124, 3.797, 10.824], [5.017, 2.964, 16.192], [7.258, 0.285, 9.974], [4.228, 0.771, 6.132], [3.615, 0.023, 8.487], [9.91, 6.297, 10.251], [8.544, 1.323, 6.248], [1.654, 8.799, 6.753], [7.317, 7.693, 6.23], [6.32, 3.353, 6.285], [8.623, 3.047, 13.908], [6.768, 3.376, 10.239], [10.498, 6.438, 8.674], [9.332, 1.58, 13.938], [0.204, 5.088, 10.997], [3.289, 8.769, 6.584], [4.272, 9.977, 7.102], [6.762, 7.776, 10.928], [7.274, 1.513, 16.687], [3.708, 8.59, 15.718], [1.027, 1.058, 5.964], [5.595, 2.859, 9.275], [3.034, 5.487, 8.15], [5.01, 1.48, 9.967], [7.544, 6.204, 6.872], [9.146, 7.694, 17.557], [8.376, 9.32, 8.113], [6.013, 0.615, 10.922], [6.61, 3.288, 11.896], [3.107, 3.1, 7.259], [0.102, 6.146, 7.094], [7.594, 2.522, 5.7], [7.888, 10.376, 5.833], [0.148, 2.504, 11.128], [9.104, 5.886, 6.565], [1.35, 9.315, 8.294], [6.616, 2.947, 16.193], [9.814, 0.225, 10.011], [10.149, 7.623, 11.066], [2.081, 4.222, 7.794], [1.308, 1.248, 7.569], [0.946, 4.78, 6.786], [2.177, 1.953, 5.186], [2.383, 3.62, 11.848], [8.712, 1.345, 7.893], [5.7, 8.277, 12.069], [7.343, 9.203, 6.833], [6.665, 4.953, 6.292], [6.335, 1.643, 12.138], [1.139, 9.95, 5.706], [5.32, 9.821, 11.574], [3.918, 5.353, 9.528], [8.544, 0.18, 9.017], [5.803, 9.532, 7.224], [6.145, 2.661, 7.763], [0.892, 7.412, 6.444], [7.179, 6.339, 8.451], [8.091, 3.557, 12.424], [1.502, 3.656, 9.216], [0.371, 0.924, 11.035], [2.012, 0.276, 8.681], [4.918, 3.121, 5.448], [2.962, 5.846, 10.682], [10.025, 1.533, 5.604], [1.838, 0.731, 10.208], [4.336, 9.58, 16.866], [4.263, 3.738, 9.509], [3.613, 2.255, 5.959], [5.381, 5.924, 9.91], [8.334, 5.811, 10.498], [2.313, 9.87, 21.783], [9.319, 8.199, 22.913], [0.58, 5.762, 21.305], [0.93, 6.255, 19.315], [9.326, 2.888, 20.721], [7.95, 6.033, 17.366], [9.329, 4.773, 21.81], [5.729, 7.411, 15.416], [5.834, 7.815, 19.101], [7.57, 6.954, 23.041], [2.422, 6.827, 17.251], [7.568, 1.342, 20.542], [5.818, 1.807, 22.488], [4.111, 6.544, 19.44], [7.254, 9.314, 19.191], [4.371, 7.399, 12.07], [5.755, 6.74, 17.357], [4.062, 3.792, 20.166], [4.06, 0.472, 22.32], [7.562, 0.471, 22.332], [5.817, 8.208, 22.907], [8.972, 9.245, 14.48], [2.965, 4.105, 17.618], [7.291, 4.131, 17.008], [2.231, 1.747, 18.743], [4.072, 9.394, 23.623], [9.133, 2.265, 18.73], [9.32, 1.803, 22.503], [0.396, 1.338, 17.962], [4.014, 2.389, 17.882], [7.585, 0.836, 18.565], [4.08, 5.766, 21.303], [7.401, 6.468, 19.341], [2.319, 1.807, 22.485], [7.486, 6.559, 15.424], [2.308, 7.3, 21.106], [10.538, 10.243, 14.412], [3.95, 1.268, 20.528], [1.206, 8.537, 14.314], [9.362, 10.392, 18.228], [2.308, 2.814, 20.725], [5.83, 4.78, 21.8], [1.054, 5.588, 15.627], [0.559, 0.469, 22.33], [5.81, 7.299, 21.101], [4.069, 6.952, 23.044], [9.58, 4.162, 14.468], [0.565, 9.389, 23.632], [5.814, 2.117, 18.799], [2.339, 7.074, 15.152], [7.559, 9.392, 23.632], [0.651, 0.582, 16.1], [2.329, 4.777, 21.802], [0.57, 6.948, 23.05], [7.566, 3.866, 20.345], [7.585, 5.764, 21.303], [0.587, 3.828, 20.222], [2.042, 6.174, 13.266], [0.516, 3.086, 17.045], [5.819, 9.872, 21.771], [3.738, 5.52, 12.605], [0.972, 9.129, 19.153], [1.083, 5.035, 17.563], [9.412, 8.627, 19.15], [5.83, 2.87, 20.741], [2.316, 8.202, 22.912], [3.898, 0.608, 16.845], [9.601, 5.114, 17.768], [0.539, 1.271, 20.493], [9.323, 7.296, 21.105], [9.313, 9.866, 21.786], [2.343, 7.689, 19.039], [1.346, 3.148, 14.661], [2.321, 10.586, 19.834], [5.915, 9.277, 16.48], [9.108, 3.466, 17.283], [5.351, 4.171, 12.356], [7.136, 2.946, 14.627], [4.261, 6.206, 14.59], [4.08, 8.971, 18.407], [6.972, 0.188, 14.487], [9.493, 6.693, 13.787], [6.268, 8.308, 13.56], [4.108, 5.625, 17.716], [1.915, 8.361, 11.614], [3.412, 2.432, 10.785]]}, "run_times": ["melt and quench of 2 cells with the learned potential PET-MAD, 64 runs (158 atoms): 1,966 to 4,964 s each on 4 vCPUs (AMD EPYC, Intel Xeon).", "r²SCAN relaxation, 126 runs (158 atoms): 101 to 1,729 s each on 16 vCPUs (AMD EPYC, Intel Xeon).", "HSE06 single point, 4 runs (158 atoms): 410 to 620 s each on 16 vCPUs (AMD EPYC)."]}